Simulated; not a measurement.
{"formula": "ZrSnS3", "space_group": "P2_1/m", "property": "Bader charges", "method": {"name": "r²SCAN+rVV10, with Bader's analysis of the density", "program": "our DFT code", "known_error": "In our tests on over 100 crystals, our DFT code's and VASP's mean charges of an element differed by 0.01 e in the median, and by about 0.3 e at most, in perchlorates, where our DFT code's match a calculation with all the electrons."}, "notes": ["Sites are numbered by element in the order of the structure's list, and are given only where an element's atoms differ by 0.05 e or more.", "A Bader charge is not an oxidation state: in a salt it's usually smaller, and in an alloy it also counts how the atoms share the space.", "Our own script averages the atoms' charges, and gives any maximum of the density on a bond between two like atoms of a non-metal or metalloid to those atoms.", "The values leave out spin–orbit coupling."], "caution": "The crystal's structure or ground state is in some doubt; see the notes after the results.", "structure": {"cell": {"a": 7.215, "b": 3.723, "c": 8.948, "beta": 92.67}, "sites": [["Zr", "2e", 0.0651, 0.25, 0.1909], ["Sn", "2e", 0.4548, 0.25, 0.8016], ["S", "2e", 0.0917, 0.25, 0.6732], ["S", "2e", 0.3743, 0.25, 0.3418], ["S", "2e", 0.7973, 0.25, 0.9804]], "relaxed_in": "r²SCAN+rVV10", "starting_structure": "a calculated one from the Alexandria database"}, "values": {"mean_charges_e": {"Zr": 2.16, "Sn": 1.11, "S": -1.09}, "charges_of_unlike_sites_e": {"S1": -1.06, "S2": -0.99, "S3": -1.22}, "mean_basin_volumes_Å3": {"Zr": 12.8, "Sn": 22.2, "S": 28.4}}, "ground_state": {"method": "r²SCAN+rVV10", "program": "our DFT code", "energy_above_hull_meV_per_atom": 80, "magnetic_order": "none"}, "notes_on_the_results": {"notes": ["The remaining notes are on the crystal's structure and ground state.", "The crystal lies 80 meV per atom above another structure of this formula, a measured one (COD 2001131) in space group Pnma.", "In r²SCAN+rVV10, a gap as narrow as this crystal's is often half the real one, or less."]}, "run_times": {"this_property": ["Our DFT code, r²SCAN+rVV10 single point with Bader charges (10 atoms, 150 k-points): 25 s on 4 vCPUs (AMD EPYC)."]}}